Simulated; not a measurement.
{"formula": "Na3Ac2UTe6", "space_group": "C2/m", "property": "orbital make-up of the electronic states", "method": {"name": "r²SCAN+rVV10, with Löwdin's projections of the states", "program": "our DFT code", "known_error": "In our tests on 61 crystals, our DFT code and VASP agreed within 0.05 eV on a centre and 1 point on a share nine times in ten, but another choice of orbitals often changes a share by 10 to 60% of itself, and typically moves a centre by 0.1 eV, or by 0.3 for an early metal's d and 0.7 for a metal's p."}, "notes": ["Our DFT code projects the states on free atoms' orbitals, made orthogonal by Löwdin's method, and our own script averages over energy, so counts and shares are approximate.", "A shell's centre is the mean energy of the middle 80% of its filled states, over all its element's atoms, and its marks are the means around their 10% and 90% points. Its count includes its share of the bonds, so a formally empty shell has one too.", "Energies are from the valence-band top, and states are counted down to −12 eV, or −17 for Ac 6d, U 6d, Te 5s and Te 5p. A shell may have gaps between its marks, so its centre is a mean and needn't be a level. Weight in a distant band can pull a mark far out, and the centre too.", "In reality the 5f states of U are much changed by spin–orbit coupling and by correlation, which are left out, so their figures are only a rough guide.", "The shares of the highest filled and the lowest empty state are means over any states that are degenerate with them. Those within 0.3 eV can differ, since a flatter band nearby can outweigh that state.", "The rest of the states lies in shells that aren't named, such as most elements' outer s, or in no orbital, as between the atoms. Most metals' empty p shells aren't projected on, so their neighbours' counts and shares take in part of that weight.", "The d shells of Ac and U are wide enough to take in part of the neighbours' states, so their weight in the filled states can be too high.", "The f shell of Ac is empty in the free atom, so its count is mixed in from other states, and its weight in the filled states depends much on the projection.", "These states are calculated without spin–orbit coupling, which would split Te 5p.", "The remaining notes are on the crystal's structure and ground state.", "A partly filled 5f shell has several states in r²SCAN, and a calculation can end in one that is up to 0.1 eV per atom above the lowest, with another gap and another ranking of the magnetic orders.", "The ground state's moments on uranium are the spins alone, without the orbital moments that spin–orbit coupling brings. The real moments on uranium, and their order, may be quite different, or they may vanish.", "With moments on an open 5f shell, the gap in r²SCAN+rVV10 was typically one to two thirds of HSE06's in our tests, both without spin–orbit coupling, which may narrow them.", "With spin–orbit coupling a gap in r²SCAN+rVV10 is usually too narrow, so it needn't be nearer the real one than the gap without.", "r²SCAN+rVV10 can choose the wrong magnetic order, or give one to a crystal that really has none."], "caution": "The crystal's structure or ground state is in some doubt; see the notes after the results.", "structure": {"cell": {"a": 20.073, "b": 4.676, "c": 9.196, "beta": 101.74}, "sites": [["Na", "2a", 0, 0, 0], ["Na", "4i", 0.3326, 0, 0.6667], ["Ac", "4i", 0.3347, 0, 0.17], ["U", "2c", 0, 0, 0.5], ["Te", "4i", 0.1629, 0, 0.575], ["Te", "4i", 0.1654, 0, 0.0861], ["Te", "4i", 0.4977, 0, 0.7382]], "relaxed_in": "r²SCAN+rVV10", "starting_structure": "a calculated one from the Alexandria database"}, "values": {"filled_shells": {"Ac 6d": {"electrons_per_atom": 1.9, "centre_eV": null, "lower_mark_eV": null, "upper_mark_eV": -2.0}, "Ac 5f": {"electrons_per_atom": 0.4, "centre_eV": -3.18, "lower_mark_eV": -10.6, "upper_mark_eV": -1.6}, "U 6d": {"electrons_per_atom": 1.9, "centre_eV": null, "lower_mark_eV": null, "upper_mark_eV": -2.1}, "U 5f": {"electrons_per_atom": 3.2, "centre_eV": -0.17, "lower_mark_eV": -1.5, "upper_mark_eV": 0.0}, "Te 5s": {"electrons_per_atom": 1.7, "centre_eV": -10.92, "lower_mark_eV": -11.2, "upper_mark_eV": -10.4}, "Te 5p": {"electrons_per_atom": 4.7, "centre_eV": -2.54, "lower_mark_eV": -3.7, "upper_mark_eV": -1.7}}, "shares_within_0.3_eV_of_the_valence_band_top_percent": {"U 5f": 92, "Te 5p": 5, "Ac 6d": 2, "U 6d": 1, "the rest": 1}, "shares_within_0.3_eV_of_the_conduction_band_bottom_percent": {"Ac 6d": 52, "U 6d": 27, "Te 5p": 9, "U 5f": 2, "Ac 5f": 1, "the rest": 9}, "shares_of_the_highest_filled_state_percent": {"U 5f": 89, "Te 5p": 9, "Ac 6d": 1, "the rest": 1}, "shares_of_the_lowest_empty_state_percent": {"Ac 6d": 55, "U 6d": 28, "Te 5p": 8, "the rest": 9}}, "ground_state": {"method": "r²SCAN+rVV10", "program": "our DFT code", "energy_above_hull_meV_per_atom": 6, "magnetic_order": "antiferromagnetic"}, "notes_on_the_results": {"notes": ["Part of Ac 6d lies far down, among the s bands, which pull its lower mark down to −11.0 eV, and can pull its centre too, which comes out at −3.70 eV, so neither is given as a value.", "Part of U 6d lies far down, among the s bands, which pull its lower mark down to −10.8 eV, and can pull its centre too, which comes out at −3.63 eV, so neither is given as a value.", "The remaining notes are on the crystal's structure and ground state.", "The ground state's band edges weren't searched for again with spin–orbit coupling, so its gap with that may be too wide."]}, "run_times": {"this_property": ["Our DFT code, r²SCAN+rVV10 single point with density of states, with its SCF unconverged (24 atoms, 48 k-points, 252-point k-mesh for the density of states, spin-polarised): 4.6 min on 16 vCPUs (AMD EPYC).", "Our DFT code, r²SCAN+rVV10 single point with density of states (24 atoms, 48 k-points, 252-point k-mesh for the density of states, spin-polarised): 29 min on 32 vCPUs (Intel Xeon).", "Together these used 17 vCPU-hours."]}}